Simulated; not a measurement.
{"formula": "SmPS", "space_group": "Pnma", "property": "phonon spectrum", "method": {"name": "harmonic phonons by finite displacements in r²SCAN", "program": "Our DFT code for the forces and phonopy 4.13 for the interpolation, with our own scripts for the force constants and sums", "known_error": "In our tests of r²SCAN on insulators without moments, the highest optical frequency at Γ, without any longitudinal shift, was typically 1.3% from the measured one (91 crystals) and the entropy at 298 K 1.2% (62), with nine in ten within about 6 and 4%, but one soft polar mode was 30% too low."}, "notes": ["The force constants are from frozen waves at 8 distinct wavevectors, on a superlattice that is at least 10 Å across.", "The LO–TO splitting is from Born charges and ε∞ found by perturbation theory in our DFT code with r²SCAN.", "The sums over the modes are given whether or not the crystal survives to each temperature, and leave out anharmonicity and thermal expansion.", "The sums also lack the part of the 4f electrons that are held in the core.", "An instability between the calculated wavevectors could be missed, as could a weak one to a uniform strain.", "The Debye temperature is that of a Debye spectrum with the same mean frequency, and can lie far from the usual one, which rests on the sound waves.", "The dispersion's lines are in the reciprocal axes of the conventional cell, and run from Γ up to the wave that doubles the primitive cell. A point with * is interpolated, which is least sure for the lowest branches, and can make a real mode imaginary. At ζ = 0 the longitudinal modes have their shift for that direction.", "Wavevectors q are in the reciprocal axes of the conventional cell.", "Our tests of these vibrations against measurement had no crystal with a partly filled 4f shell in the core.", "The remaining notes are on the crystal's structure and ground state.", "Sm is calculated as trivalent, with its 4f electrons held in the core, so their moment and levels are left out. Its PAW file is pslibrary's, regenerated with an added f projector that was set by agreement with VASP.", "Sm's empty 4f level may really lie below the conduction band, and narrow the gap."], "caution": "The crystal's structure or ground state is in some doubt; see the notes after the results.", "structure": {"cell": {"a": 5.498, "b": 5.44, "c": 16.996}, "sites": [["Sm", "4c", 0.0151, 0.25, 0.1475], ["Sm", "4c", 0.4839, 0.25, 0.8623], ["P", "8d", 0.1988, 0.5424, 0.9972], ["S", "4c", 0.0112, 0.25, 0.3169], ["S", "4c", 0.4852, 0.25, 0.6892]], "relaxed_in": "r²SCAN", "starting_structure": "a calculated one from the Materials Project"}, "values": {"has_imaginary_modes": false, "highest_frequency_cm-1": 430, "optical_frequencies_at_gamma_cm-1": [45, 46, 55, 57, 74, 75, 86, 89, 90, 92, 94, 101, 110, 110, 114, 115, 117, 118, 119, 120, 120, 124, 125, 127, 137, 154, 154, 207, 207, 207, 224, 228, 232, 234, 235, 236, 236, 237, 238, 238, 240, 242, 248, 249, 250, 250, 251, 251, 253, 253, 255, 255, 259, 263, 273, 275, 275, 285, 287, 294, 295, 362, 362, 388, 389, 407, 407, 430, 430], "frequencies_at_zone_boundary_cm-1": {"q = (0, 0, 1/2)": [26, 26, 26, 26, 50, 50, 68, 68, 69, 69, 90, 90, 91, 91, 110, 110, 115, 115, 117, 117, 118, 118, 124, 124, 126, 126, 127, 127, 154, 154, 207, 207, 226, 226, 233, 233, 235, 235, 236, 236, 238, 238, 243, 243, 244, 244, 249, 249, 251, 251, 253, 253, 256, 256, 259, 259, 272, 272, 275, 275, 286, 286, 295, 295, 362, 362, 389, 389, 407, 407, 430, 430], "q = (1/2, 0, 0)": [68, 68, 76, 76, 83, 83, 88, 88, 91, 91, 98, 98, 104, 104, 111, 111, 111, 111, 122, 122, 128, 128, 134, 134, 140, 140, 154, 154, 199, 199, 202, 202, 216, 216, 225, 225, 226, 226, 232, 232, 233, 233, 235, 235, 243, 243, 245, 245, 253, 253, 257, 257, 266, 266, 268, 268, 285, 285, 286, 286, 296, 296, 301, 301, 362, 362, 388, 388, 415, 415, 430, 430], "q = (0, 1/2, 0)": [68, 68, 84, 84, 87, 87, 88, 88, 90, 90, 96, 96, 105, 105, 109, 109, 133, 133, 136, 136, 136, 136, 140, 140, 143, 143, 144, 144, 201, 201, 201, 201, 207, 207, 215, 215, 216, 216, 224, 224, 230, 230, 231, 231, 240, 240, 248, 248, 252, 252, 256, 256, 261, 261, 281, 281, 284, 284, 290, 290, 295, 295, 305, 305, 394, 394, 394, 394, 419, 419, 419, 419], "q = (1/2, 0, 1/2)": [69, 69, 76, 76, 77, 77, 90, 90, 95, 95, 98, 98, 104, 104, 109, 109, 111, 111, 122, 122, 128, 128, 133, 133, 142, 142, 153, 153, 199, 199, 202, 202, 215, 215, 225, 225, 226, 226, 229, 229, 232, 232, 238, 238, 243, 243, 246, 246, 253, 253, 256, 256, 267, 267, 268, 268, 286, 286, 286, 286, 296, 296, 301, 301, 362, 362, 388, 388, 415, 415, 430, 430], "q = (0, 1/2, 1/2)": [73, 73, 76, 76, 86, 86, 87, 87, 96, 96, 97, 97, 104, 104, 107, 107, 134, 134, 136, 136, 137, 137, 139, 139, 142, 142, 144, 144, 200, 200, 202, 202, 207, 207, 215, 215, 216, 216, 223, 223, 226, 226, 236, 236, 240, 240, 249, 249, 251, 251, 254, 254, 261, 261, 281, 281, 284, 284, 290, 290, 296, 296, 305, 305, 394, 394, 394, 394, 419, 419, 419, 419], "q = (1/2, 1/2, 1/2)": [85, 85, 85, 85, 97, 97, 97, 97, 98, 98, 98, 98, 104, 104, 104, 104, 158, 158, 158, 158, 165, 165, 165, 165, 168, 168, 168, 168, 195, 195, 195, 195, 211, 211, 211, 211, 223, 223, 223, 223, 232, 232, 232, 232, 240, 240, 240, 240, 257, 257, 257, 257, 268, 268, 268, 268, 296, 296, 296, 296, 315, 315, 315, 315, 392, 392, 392, 392, 423, 423, 423, 423], "q = (1/2, 1/2, 0)": [85, 85, 85, 85, 97, 97, 97, 97, 98, 98, 98, 98, 104, 104, 104, 104, 159, 159, 159, 159, 164, 164, 164, 164, 168, 168, 168, 168, 195, 195, 195, 195, 211, 211, 211, 211, 225, 225, 225, 225, 230, 230, 230, 230, 240, 240, 240, 240, 257, 257, 257, 257, 268, 268, 268, 268, 296, 296, 296, 296, 315, 315, 315, 315, 392, 392, 392, 392, 423, 423, 423, 423]}, "dispersion_cm-1": {"(ζ, 0, 0)": {"ζ = 0": [0, 0, 0, 45, 46, 55, 57, 74, 75, 86, 89, 90, 91, 94, 101, 110, 110, 114, 115, 118, 119, 119, 120, 120, 125, 127, 129, 137, 154, 154, 207, 207, 224, 227, 228, 233, 234, 235, 236, 236, 237, 238, 238, 240, 242, 248, 249, 250, 250, 251, 253, 253, 255, 255, 257, 263, 273, 275, 275, 285, 286, 287, 294, 295, 362, 362, 388, 389, 407, 407, 430, 430], "ζ = 1/4*": [39, 43, 63, 68, 71, 74, 78, 83, 85, 89, 91, 97, 100, 107, 108, 109, 110, 110, 114, 115, 120, 122, 128, 131, 133, 137, 139, 144, 178, 178, 202, 205, 218, 224, 225, 226, 227, 232, 234, 236, 236, 236, 239, 240, 241, 244, 246, 249, 250, 251, 253, 254, 255, 260, 268, 271, 278, 279, 282, 292, 292, 293, 293, 296, 362, 362, 388, 388, 411, 411, 430, 430], "ζ = 1/2": [68, 68, 76, 76, 83, 83, 88, 88, 91, 91, 98, 98, 104, 104, 111, 111, 111, 111, 122, 122, 128, 128, 134, 134, 140, 140, 154, 154, 199, 199, 202, 202, 216, 216, 225, 225, 226, 226, 232, 232, 233, 233, 235, 235, 243, 243, 245, 245, 253, 253, 257, 257, 266, 266, 268, 268, 285, 285, 286, 286, 296, 296, 301, 301, 362, 362, 388, 388, 415, 415, 430, 430]}, "(0, ζ, 0)": {"ζ = 0": [0, 0, 0, 45, 46, 55, 57, 74, 75, 86, 89, 90, 91, 94, 101, 110, 114, 115, 117, 117, 119, 119, 120, 122, 124, 125, 127, 137, 154, 154, 207, 207, 207, 224, 229, 233, 234, 235, 236, 236, 238, 238, 240, 242, 248, 249, 250, 250, 251, 251, 253, 253, 255, 255, 259, 263, 273, 275, 275, 280, 285, 287, 294, 299, 362, 362, 388, 389, 407, 407, 430, 430], "ζ = 1/4*": [40, 47, 62, 71, 73, 79, 82, 85, 89, 90, 90, 94, 103, 106, 107, 111, 113, 114, 118, 128, 128, 129, 130, 134, 134, 136, 136, 138, 169, 170, 205, 205, 207, 209, 220, 223, 226, 226, 231, 233, 235, 238, 238, 238, 241, 246, 247, 247, 249, 252, 256, 257, 258, 261, 267, 270, 278, 283, 285, 287, 288, 293, 299, 302, 376, 376, 392, 393, 411, 411, 428, 428], "ζ = 1/2": [68, 68, 84, 84, 87, 87, 88, 88, 90, 90, 96, 96, 105, 105, 109, 109, 133, 133, 136, 136, 136, 136, 140, 140, 143, 143, 144, 144, 201, 201, 201, 201, 207, 207, 215, 215, 216, 216, 224, 224, 230, 230, 231, 231, 240, 240, 248, 248, 252, 252, 256, 256, 261, 261, 281, 281, 284, 284, 290, 290, 295, 295, 305, 305, 394, 394, 394, 394, 419, 419, 419, 419]}, "(0, 0, ζ)": {"ζ = 0": [0, 0, 0, 45, 46, 55, 57, 74, 75, 86, 89, 90, 92, 94, 101, 110, 110, 114, 115, 117, 119, 119, 120, 120, 124, 125, 127, 137, 154, 154, 207, 207, 224, 228, 233, 234, 234, 235, 236, 237, 238, 238, 240, 242, 247, 248, 249, 250, 250, 251, 253, 253, 254, 255, 259, 263, 270, 273, 275, 275, 285, 287, 294, 295, 362, 362, 389, 389, 407, 407, 430, 430], "ζ = 1/4*": [13, 13, 26, 38, 38, 61, 62, 70, 73, 75, 89, 90, 91, 91, 110, 110, 112, 114, 116, 117, 118, 119, 119, 122, 125, 125, 126, 135, 154, 154, 207, 207, 224, 228, 233, 234, 234, 235, 236, 237, 238, 238, 241, 242, 246, 246, 248, 250, 250, 252, 253, 253, 255, 256, 259, 262, 270, 273, 275, 275, 286, 287, 294, 295, 362, 362, 389, 389, 407, 407, 430, 430], "ζ = 1/2": [26, 26, 26, 26, 50, 50, 68, 68, 69, 69, 90, 90, 91, 91, 110, 110, 115, 115, 117, 117, 118, 118, 124, 124, 126, 126, 127, 127, 154, 154, 207, 207, 226, 226, 233, 233, 235, 235, 236, 236, 238, 238, 243, 243, 244, 244, 249, 249, 251, 251, 253, 253, 256, 256, 259, 259, 272, 272, 275, 275, 286, 286, 295, 295, 362, 362, 389, 389, 407, 407, 430, 430]}}, "density_of_states": {"bin_width_cm-1": 25, "percent_of_modes": [0, 1, 3, 12, 9, 9, 4, 3, 9, 15, 11, 8, 3, 0, 1, 4, 3, 2]}, "mean_frequency_cm-1": 211, "mean_frequency_by_element_cm-1": {"Sm": 116, "P": 268, "S": 248}, "debye_temperature_of_the_mean_frequency_K": 404, "widest_gap_cm-1": 47, "branch_groups": [{"branches": 64, "range_cm-1": [0, 315], "kinetic_energy_percent": {"S": 37, "Sm": 37, "P": 25}}, {"branches": 4, "range_cm-1": [362, 395], "kinetic_energy_percent": {"P": 100}}, {"branches": 4, "range_cm-1": [407, 430], "kinetic_energy_percent": {"P": 100}}], "zero_point_energy_meV_per_atom": 39.2, "vibrational_free_energy_meV_per_atom": {"50 K": 39, "100 K": 36, "200 K": 21, "298 K": -4, "600 K": -123, "1000 K": -339}, "vibrational_entropy_J_per_K_mol_atoms": {"50 K": 2.4, "100 K": 8.5, "200 K": 20.3, "298 K": 28.9, "600 K": 45.4, "1000 K": 57.9}, "isochoric_heat_capacity_J_per_K_mol_atoms": {"50 K": 5.3, "100 K": 13.0, "200 K": 20.3, "298 K": 22.6, "600 K": 24.3, "1000 K": 24.7}, "isochoric_specific_heat_at_298_K_J_per_g_K": 0.317, "mean_on_site_force_constant_N_per_m": {"Sm": 138, "P": 151, "S": 120}, "rms_displacement_along_one_axis_at_298_K_Å": {"Sm": 0.074, "P": 0.083, "S": 0.077}, "rms_displacement_along_one_axis_at_0_K_Å": {"Sm": 0.033, "P": 0.05, "S": 0.048}, "rms_displacement_by_axis_at_298_K_Å": {"Sm": {"a": 0.071, "b": 0.069, "c": 0.081}, "P": {"a": 0.084, "b": 0.083, "c": 0.083}, "S": {"a": 0.075, "b": 0.073, "c": 0.082}}}, "ground_state": {"method": "r²SCAN", "program": "our DFT code", "energy_above_hull_meV_per_atom": 0, "magnetic_order_without_4f_moments": "none"}, "notes_on_the_results": {"notes": ["The optical frequencies at Γ are without the shift of the longitudinal modes, which takes none above the highest.", "The zone's boundary is listed only where a wave doubles the cell. The softest mode there has 73% of its kinetic energy on Sm, 15% on S and 12% on P, and moves the atoms mostly along a.", "The remaining notes are on the crystal's structure and ground state.", "Learned potentials relaxed some other structures of this formula and put them higher, and DFT didn't calculate them, so one may still be lower.", "At its size, the gap in r²SCAN is typically 20 to 40% too narrow, by our tests, and can be under half the real one."]}, "run_times": {"this_property": ["Our DFT code, r²SCAN single point, 94 runs: from 26 s (24 atoms, 128 k-points) to 2.6 min (48 atoms, 64 k-points) on 16 vCPUs, summing to 2.5 h.", "Our DFT code, r²SCAN DFPT permittivity and Born charges with their ground state (24 atoms, 100 k-points, 400-point k-mesh for the field's response in a reduced basis): 11 min on 16 vCPUs (AMD EPYC).", "phonopy, phonon spectrum and thermal properties from given force constants (24 atoms): 4 s on 4 vCPUs (AMD EPYC).", "phonopy, phonon density of states from given force constants (24 atoms): 2 s on 4 vCPUs (AMD EPYC).", "phonopy, phonon dispersion from given force constants (24 atoms): 2 s on 4 vCPUs (AMD EPYC).", "Together these used 43 vCPU-hours."]}}